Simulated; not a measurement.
{"formula": "CsCrP2Se6S", "space_group": "C2", "property": "relaxed structure and formation energy", "method": {"name": "r²SCAN+rVV10", "program": "dft"}, "notes": ["A learned potential took the relaxation's first steps, and DFT finished it. No distortion of lower symmetry was looked for, except any that an order of spins or orbitals brings, so the crystal may be unstable against one.", "The hull is built from a list of measured and predicted phases of these elements, in the same method. Most of those were relaxed by a learned potential and then loosely by DFT, which in a few left the potential's cell as it was.", "In our tests the cohesive energies of 22 transition metals missed by 0.4 eV per atom on average, and a compound carries its elements' errors in proportion.", "A label such as Se1 counts that element's sites, in the structure's order.", "The formation energy is relative to bcc Cs, antiferromagnetic bcc Cr, black P (measured enthalpies usually start from red P or else from white P, which lies higher), trigonal Se and orthorhombic S₈.", "Our list of phases has no other structure of this formula, so none was compared.", "Its gap is called direct or indirect in the zone of the magnetic cell, which is twice as large as the crystal's primitive cell and folds its bands.", "Without a U, the gap in r²SCAN+rVV10 of a compound with moments on an open d shell can be several times too narrow.", "r²SCAN+rVV10 can choose the wrong magnetic order, or give one to a crystal that really has none."], "structure": {"cell": {"a": 8.962, "b": 10.135, "c": 6.791, "beta": 98.37}, "sites": [["Cs", "2a", 0, 0, 0], ["Cr", "2b", 0, 0.5689, 0.5], ["P", "4c", 0.1958, 0.2203, 0.5734], ["Se", "4c", 0.1394, 0.3965, 0.7304], ["Se", "4c", 0.1589, 0.5917, 0.223], ["Se", "4c", 0.1836, 0.7389, 0.6823], ["S", "2b", 0, 0.0968, 0.5]], "relaxed_in": "r²SCAN+rVV10", "before_relaxation": {"source": "a calculated one from the Open Quantum Materials Database", "space_group": "C2", "cell": {"a": 9.062, "b": 10.359, "c": 7.202, "beta": 97.67}, "sites": [["Cs", "2a", 0, 0, 0], ["Cr", "2b", 0, 0.582, 0.5], ["P", "4c", 0.1951, 0.2347, 0.5692], ["Se", "4c", 0.142, 0.4137, 0.7129], ["Se", "4c", 0.1606, 0.606, 0.2397], ["Se", "4c", 0.1785, 0.7464, 0.6735], ["S", "2b", 0, 0.1141, 0.5]]}}, "values": {"formation_energy_eV_per_atom": -0.571, "energy_above_hull_meV_per_atom": 4, "cohesive_energy_eV_per_atom": 3.38, "band_gap_eV": 1.72, "gap_is_direct": false, "least_direct_gap_eV": 1.74, "density_g_per_cm3": 4.1, "volume_Å3_per_atom": 27.74, "magnetic_order": "antiferromagnetic", "kind_of_order_is_decided_in_this_method": true, "net_moment_μB_per_formula_unit": 0.0, "dimensions_of_bonding": 3, "is_polar": true, "nearest_neighbours_Å": {"P–S": 2.15, "P–Se": 2.18, "Cr–Se": 2.53, "Cs–S": 3.53}, "neighbours": {"Cs": "2 S at 3.53 Å and 8 Se at 3.63 to 4.10 Å [4 more Se at 4.56 to 4.66 Å]", "Cr": "6 Se (2 at 2.53, 2 at 2.55 and 2 at 2.57 Å) [CrSe₆ octahedron, angles 83 to 104°]", "P": "1 S at 2.15 Å and 3 Se (2 at 2.18 and 1 at 2.19 Å)", "Se1 and Se2": "1 P at 2.18 to 2.19 Å, 1 Cr at 2.53 to 2.55 Å (P–Se–Cr 86 to 113°) and 1 Cs at 3.63 to 3.72 Å", "Se3": "1 P at 2.18 Å, 1 Cr at 2.57 Å (P–Se–Cr 85°) and 2 Cs at 3.92 and 4.10 Å", "S": "2 P at 2.15 Å (109° apart) and 2 Cs at 3.53 Å"}, "shortest_distances_of_other_pairs_Å": {"Cs–P": 4.23}, "lowest_mixture_of_other_formulas": [{"formula": "CsCrP2Se7", "space_group": "C2", "share_of_atoms": 0.857, "formation_energy_eV_per_atom": -0.546, "structure_is_from": "OQMD"}, {"formula": "CsCrP2S7", "space_group": "C2", "share_of_atoms": 0.143, "formation_energy_eV_per_atom": -0.748, "structure_is_from": "the Materials Project"}], "energy_above_that_mixture_meV_per_atom": 4}, "notes_on_the_results": {"notes": ["Through its 6 Se, Cr shares edges with 2 P, and corners with 2 P. Through its 3 Se and 1 S, P shares an edge with 1 Cr, and corners with 1 Cr and 1 P (P–S–P 109°). That count leaves out Cs."], "on_the_method": {"known_error": "On compounds with a large volume per atom in our tests, it missed measured formation enthalpies by 0.06 eV per atom and volumes by 1.7% on average. Its competing phases and elements may have used any of our builds. Put on one zero, their energies agreed within 0.13 meV per atom in nine of ten, but about one magnetic run in fifty ended in another state."}}, "run_times": {"relaxation_and_ground_state": ["The learned potential PET-OMat, first guess at the structure, which DFT may not use (11 atoms): 9 s on 4 vCPUs (AMD EPYC).", "r²SCAN+rVV10 single point, 6 runs (11 atoms): from 10 s (24 k-points, light settings) to 23 s (32 k-points, spin-polarised) on 4 vCPUs (Intel Xeon), summing to 97 s.", "r²SCAN+rVV10 single point, 8 runs (spin-polarised): from 7 s (22 atoms, 12 k-points, light settings) to 26 s (22 atoms, 72 k-points) on 16 vCPUs (AMD EPYC), summing to 98 s.", "r²SCAN+rVV10 relaxation, 2 runs (11 atoms, spin-polarised): 11 s (36 k-points, 2 steps) and 21 s (32 k-points, 8 steps) on 16 vCPUs (AMD EPYC).", "r²SCAN+rVV10 single point with band energies, 2 runs (22 atoms, 72 k-points, spin-polarised): 33 s (bands at 19 k-points) and 4.9 min (bands at 69 k-points) on 16 vCPUs.", "Together these used 2.1 vCPU-hours."]}}